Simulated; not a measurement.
{"material": "amorphous La₀.₅Si₀.₅O₁.₅N₀.₁₇ on monolayer MoTe₂", "family": "amorphous insulators on monolayer channels", "design": {"channel": "MoTe2", "host": "Si", "guest": "La", "share": 0.5, "nitrogen": 0.1}, "what": "one periodic stack of amorphous La₀.₅Si₀.₅O₁.₅N₀.₁₇ and monolayer MoTe₂, with two interfaces", "formula": "La27Mo12H8N9O85Si27Te24", "method": "A stack is periodic, with one perfect trigonal prismatic sheet of 12 formula units between the two faces of a film of the insulator. The film was melted and quenched alone by the learned potential PET-MAD, with every mass set to 25 u, and four hydrogens on each face, which extra anions balance (two H₂O in an oxide). Restraints kept it within 21 Å, the anions apart, and each hydrogen on an anion near its face. That potential, with D3's dispersion, laid the sheet on the film and set the stack's height. Then r²SCAN+rVV10 relaxed its atoms for up to about eight steps at Γ, and r²SCAN at one other k-point lined up the sheet and the film's middle by the potentials at their atoms. The insulator's edges are medians over 6 cells of the glass alone, which PET-MAD quenched and r²SCAN relaxed. They are from PBE0 with 1/ε∞ of exact exchange, in one snapshot of PET-MAD's zero-point and 300 K vibrations. The sheet is cut from the 2H crystal, as r²SCAN+rVV10 relaxes that. Its edges are the free sheet's in HSE06, each moved as spin–orbit coupling moves r²SCAN's. The code is our DFT code, but for the crystal, the spin–orbit shifts and the glass's ε∞, which are VASP's.", "check_against_measurements": {"summary": "This method failed its check, against 20 barriers for holes by photoemission on MoS₂ and WS₂ of one or more layers. A change of insulator was 1.31 eV off (root mean square), where 0.5 was allowed and predicting no change gives 1.28. The values were 1.0 eV off, and the worst, one each of TiO₂ and ZnO, 2.5 eV. Three changes of channel on silica were 0.95 eV off, against 0.57. Six conduction edges by internal photoemission were from 0.4 eV too low to 1.4 eV too high. These figures are from before hydrogen was tethered to the anions in the melt. The channel's gap, which the barrier for electrons subtracts, is unchecked, as are the density, the permittivity and the bonds.", "properties": {}}, "caveats": ["The barriers rest on the dipoles of the film's faces, which the potential and the assumed amount of hydrogen set, and the standard errors leave that out. The potential feels no long-range field, and nothing keeps a film unpolarised. So a stack's barriers are for the film's middle, between faces whose own can differ by 2 eV. An insulator that is grown on a sheet may meet it quite differently, and its screening of the sheet's gap isn't included.", "A stack has a gap if r²SCAN gives it over 0.3 eV at its one k-point. The others are averaged in, and the mean is unsound if they are the majority.", "By our own rule, a cell is partly crystallised if its cations' strongest Bragg peak is over half a perfect crystal's. Glassy ones have 0.15 to 0.4 of it, and some lie between.", "The hybrid's gaps of these glasses can miss those of real films by about 2 eV either way. Silica's is 9.9 eV against a measured 8.9 (Afanas'ev and Stesmans, 2000).", "The quick quench leaves defects in some films, such as molecules of water, or silicon with under four anions."], "against_photoemission": "This very pair wasn't compared. In the check's SiO₂ on multilayer MoTe₂, the insulator's conduction edge over the channel's valence edge is 0.28 eV below one group's measured value. Nitrogen moves the valence edge, and this design may miss by another amount.", "this_stack": {"electron_barrier_ev": 2.464, "hole_barrier_ev": 1.888, "r2scan_gap_at_one_k_point_ev": 1.238}, "mean_of_all_stacks": {"electron_barrier_ev": 2.622, "hole_barrier_ev": 1.726, "percent_with_a_gap": 100.0}, "partly_crystallised": false, "strongest_bragg_peak_of_the_cations": 0.153, "closest_pair_across_without_hydrogen": {"atoms": "Te–O", "angstrom": 2.5}, "hydrogens_on_no_anion": 0, "oxygens_with_two_or_more_hydrogens": 0, "silicons_with_under_four_anions": 0, "quench_ps": 14.7, "structure_from_learned_potential": {"lattice_angstrom": [[12.271, 0.0, 0.0], [-6.135, 10.627, 0.0], [0.0, 0.0, 26.582]], "sites_fractional": [["Mo", 0.199, 0.6889, 0.0727], ["Te", 0.8678, 0.3558, 0.0083], ["Te", 0.8666, 0.3544, 0.1425], ["Mo", 0.3664, 0.0235, 0.074], ["Te", 0.0315, 0.689, 0.0067], ["Te", 0.035, 0.6887, 0.142], ["Mo", 0.198, 0.1895, 0.0749], ["Te", 0.8677, 0.8566, 0.0059], ["Te", 0.864, 0.8541, 0.1406], ["Mo", 0.3695, 0.5224, 0.0716], ["Te", 0.0314, 0.1887, 0.0071], ["Te", 0.0308, 0.1874, 0.1426], ["Mo", 0.5343, 0.8546, 0.072], ["Te", 0.198, 0.5199, 0.0055], ["Te", 0.2051, 0.5239, 0.1386], ["Mo", 0.5334, 0.3551, 0.0741], ["Te", 0.1984, 0.0236, 0.0081], ["Te", 0.1996, 0.0229, 0.142], ["Mo", 0.6993, 0.6882, 0.0728], ["Te", 0.3657, 0.3513, 0.0063], ["Te", 0.367, 0.3576, 0.1413], ["Mo", 0.8652, 0.0226, 0.074], ["Te", 0.5347, 0.6882, 0.0036], ["Te", 0.5329, 0.6883, 0.1397], ["Mo", 0.6993, 0.1879, 0.0745], ["Te", 0.366, 0.857, 0.0056], ["Te", 0.3675, 0.8553, 0.1392], ["Mo", 0.8672, 0.5226, 0.075], ["Te", 0.5335, 0.1888, 0.0063], ["Te", 0.5328, 0.1891, 0.1422], ["Mo", 0.0331, 0.8549, 0.0746], ["Te", 0.7007, 0.5205, 0.0062], ["Te", 0.6987, 0.5223, 0.1412], ["Mo", 0.0328, 0.3545, 0.075], ["Te", 0.7014, 0.0234, 0.0053], ["Te", 0.6976, 0.0196, 0.141], ["La", 0.3239, 0.962, 0.7437], ["O", 0.8019, 0.8333, 0.4601], ["Si", 0.291, 0.1092, 0.4238], ["O", 0.7484, 0.3335, 0.26], ["O", 0.4673, 0.0163, 0.5826], ["La", 0.1079, 0.0147, 0.8778], ["O", 0.1055, 0.1504, 0.7385], ["O", 0.1793, 0.5313, 0.3677], ["O", 0.0183, 0.935, 0.2546], ["Si", 0.5491, 0.0489, 0.8196], ["O", 0.285, 0.5007, 0.7606], ["Si", 0.239, 0.7279, 0.5252], ["O", 0.1223, 0.5184, 0.249], ["La", 0.5074, 0.3505, 0.7981], ["O", 0.2499, 0.4092, 0.4384], ["N", 0.7973, 0.2883, 0.8844], ["O", 0.0569, 0.8127, 0.6034], ["Si", 0.2188, 0.1463, 0.7713], ["O", 0.4397, 0.499, 0.8325], ["Si", 0.2432, 0.6825, 0.3599], ["La", 0.5226, 0.1946, 0.5367], ["O", 0.5709, 0.8349, 0.539], ["Si", 0.4206, 0.5746, 0.637], ["O", 0.8949, 0.9909, 0.8739], ["Si", 0.1583, 0.2083, 0.342], ["La", 0.4766, 0.2775, 0.6587], ["O", 0.0896, 0.1136, 0.5305], ["Si", 0.2795, 0.7087, 0.6391], ["O", 0.0557, 0.3196, 0.8438], ["O", 0.2512, 0.2816, 0.2937], ["Si", 0.7539, 0.6898, 0.471], ["O", 0.3235, 0.1633, 0.585], ["La", 0.6981, 0.8207, 0.8582], ["O", 0.8428, 0.2976, 0.3402], ["O", 0.0143, 0.3745, 0.7151], ["O", 0.2654, 0.0216, 0.298], ["O", 0.6156, 0.3763, 0.7193], ["O", 0.095, 0.626, 0.5188], ["O", 0.5052, 0.7209, 0.7944], ["La", 0.2431, 0.3544, 0.8799], ["O", 0.7054, 0.5893, 0.4217], ["O", 0.8048, 0.8993, 0.6813], ["La", 0.456, 0.2155, 0.3151], ["N", 0.058, 0.8009, 0.7065], ["Si", 0.837, 0.6129, 0.8386], ["O", 0.2027, 0.741, 0.4054], ["O", 0.9721, 0.5649, 0.7488], ["O", 0.3758, 0.4268, 0.6457], ["O", 0.4671, 0.0798, 0.6752], ["O", 0.5024, 0.4223, 0.2861], ["O", 0.0983, 0.2918, 0.3639], ["O", 0.6575, 0.3263, 0.6031], ["La", 0.9474, 0.92, 0.7376], ["O", 0.6855, 0.6268, 0.5909], ["O", 0.9281, 0.7235, 0.7944], ["N", 0.2705, 0.2251, 0.8248], ["O", 0.9444, 0.6182, 0.3639], ["N", 0.9595, 0.6155, 0.8755], ["Si", 0.3769, 0.4295, 0.2958], ["O", 0.1369, 0.669, 0.6496], ["O", 0.397, 0.9639, 0.8337], ["N", 0.7403, 0.4618, 0.8223], ["Si", 0.5506, 0.8019, 0.368], ["O", 0.3968, 0.7474, 0.3507], ["La", 0.9463, 0.4977, 0.2933], ["O", 0.5509, 0.8423, 0.4256], ["O", 0.766, 0.6816, 0.8626], ["La", 0.0861, 0.4831, 0.7922], ["Si", 0.0353, 0.7215, 0.6514], ["O", 0.8947, 0.8277, 0.3367], ["O", 0.1564, 0.8655, 0.9034], ["O", 0.2641, 0.8659, 0.5074], ["Si", 0.3842, 0.5825, 0.8064], ["O", 0.5399, 0.6911, 0.6627], ["Si", 0.9997, 0.1576, 0.5597], ["O", 0.613, 0.3864, 0.3729], ["La", 0.3497, 0.6988, 0.2499], ["Si", 0.7342, 0.2237, 0.2968], ["Si", 0.9308, 0.9452, 0.3001], ["Si", 0.6826, 0.9597, 0.2819], ["Si", 0.489, 0.9846, 0.6391], ["O", 0.7792, 0.9219, 0.7829], ["O", 0.5796, 0.082, 0.4722], ["O", 0.6178, 0.6284, 0.4997], ["O", 0.647, 0.3684, 0.4694], ["La", 0.4032, 0.9186, 0.4392], ["La", 0.7249, 0.9673, 0.4794], ["N", 0.4417, 0.5914, 0.5696], ["Si", 0.0354, 0.7136, 0.759], ["Si", 0.9334, 0.3061, 0.483], ["O", 0.6393, 0.94, 0.3413], ["La", 0.8006, 0.5157, 0.5716], ["O", 0.8357, 0.313, 0.7885], ["O", 0.8483, 0.6179, 0.2639], ["O", 0.3202, 0.1466, 0.4831], ["La", 0.8674, 0.1401, 0.8319], ["O", 0.1956, 0.7149, 0.3083], ["O", 0.3773, 0.4607, 0.3567], ["O", 0.6023, 0.1586, 0.3291], ["O", 0.9012, 0.5861, 0.6466], ["O", 0.3411, 0.1799, 0.734], ["La", 0.716, 0.8504, 0.6092], ["O", 0.4637, 0.41, 0.4412], ["Si", 0.1407, 0.4085, 0.4022], ["La", 0.6068, 0.8644, 0.7283], ["O", 0.8563, 0.0425, 0.5609], ["N", 0.3191, 0.7311, 0.5782], ["La", 0.0984, 0.8391, 0.3459], ["La", 0.1685, 0.9748, 0.5472], ["O", 0.1543, 0.9938, 0.7838], ["La", 0.816, 0.3993, 0.7094], ["O", 0.8396, 0.1802, 0.4524], ["Si", 0.3442, 0.3756, 0.4067], ["O", 0.738, 0.1077, 0.2681], ["O", 0.6414, 0.0092, 0.8495], ["O", 0.3449, 0.7043, 0.4916], ["O", 0.5941, 0.7065, 0.3502], ["O", 0.297, 0.5879, 0.6545], ["O", 0.3617, 0.5282, 0.2627], ["La", 0.9752, 0.5862, 0.4485], ["O", 0.177, 0.9663, 0.4168], ["La", 0.285, 0.3084, 0.5509], ["O", 0.1732, 0.18, 0.9245], ["O", 0.6098, 0.9664, 0.6469], ["Si", 0.7384, 0.3229, 0.8291], ["O", 0.8095, 0.9453, 0.2777], ["O", 0.8562, 0.6583, 0.4964], ["O", 0.0855, 0.2324, 0.6085], ["Si", 0.6051, 0.4355, 0.4286], ["La", 0.6916, 0.2351, 0.4123], ["La", 0.7097, 0.6137, 0.3289], ["O", 0.0351, 0.4039, 0.4396], ["O", 0.2869, 0.5969, 0.8465], ["La", 0.1595, 0.3393, 0.6903], ["O", 0.5072, 0.411, 0.5519], ["Si", 0.5646, 0.5616, 0.554], ["N", 0.2658, 0.2182, 0.3884], ["O", 0.5387, 0.9996, 0.7605], ["O", 0.8661, 0.386, 0.4974], ["O", 0.0404, 0.0729, 0.3282], ["O", 0.4174, 0.1163, 0.3985], ["Si", 0.4307, 0.7167, 0.5435], ["N", 0.588, 0.2036, 0.823], ["O", 0.5631, 0.859, 0.2505], ["O", 0.0087, 0.2772, 0.5258], ["La", 0.2578, 0.7848, 0.8717], ["O", 0.3723, 0.8434, 0.6677], ["O", 0.1683, 0.7532, 0.7882], ["H", 0.9714, 0.8673, 0.2311], ["H", 0.8083, 0.5837, 0.2318], ["H", 0.2193, 0.0201, 0.2682], ["H", 0.1205, 0.4437, 0.2366], ["H", 0.7334, 0.25, 0.9124], ["H", 0.8806, 0.3545, 0.8989], ["H", 0.01, 0.7016, 0.8929], ["H", 0.9218, 0.551, 0.9036]]}, "structure_after_r2scan": {"lattice_angstrom": [[12.271, 0.0, 0.0], [-6.135, 10.627, 0.0], [0.0, 0.0, 26.582]], "sites_fractional": [["Mo", 0.2448, 0.7351, 0.0722], ["Te", 0.9124, 0.3973, 0.0071], ["Te", 0.9081, 0.3949, 0.1429], ["Mo", 0.4142, 0.0637, 0.0729], ["Te", 0.0752, 0.7272, 0.0055], ["Te", 0.0794, 0.7313, 0.1419], ["Mo", 0.2417, 0.2345, 0.0722], ["Te", 0.9155, 0.8991, 0.003], ["Te", 0.9095, 0.8958, 0.1389], ["Mo", 0.4203, 0.5642, 0.069], ["Te", 0.0766, 0.2343, 0.0035], ["Te", 0.0759, 0.228, 0.1423], ["Mo", 0.5748, 0.8922, 0.0707], ["Te", 0.2414, 0.5613, 0.0064], ["Te", 0.253, 0.5661, 0.1352], ["Mo", 0.5725, 0.391, 0.0718], ["Te", 0.2452, 0.0654, 0.0064], ["Te", 0.2442, 0.0653, 0.1391], ["Mo", 0.745, 0.7332, 0.0699], ["Te", 0.4091, 0.392, 0.0024], ["Te", 0.4109, 0.398, 0.1395], ["Mo", 0.9156, 0.0651, 0.0715], ["Te", 0.581, 0.7322, 0.0008], ["Te", 0.5794, 0.729, 0.1384], ["Mo", 0.7425, 0.2319, 0.0735], ["Te", 0.4098, 0.8975, 0.0034], ["Te", 0.4133, 0.897, 0.14], ["Mo", 0.9137, 0.5628, 0.0746], ["Te", 0.577, 0.2281, 0.0044], ["Te", 0.576, 0.2299, 0.1418], ["Mo", 0.0764, 0.894, 0.0725], ["Te", 0.7454, 0.5603, 0.0054], ["Te", 0.7407, 0.5635, 0.1378], ["Mo", 0.0722, 0.3929, 0.0757], ["Te", 0.7457, 0.0653, 0.0052], ["Te", 0.7434, 0.0601, 0.1385], ["La", 0.3016, 0.953, 0.745], ["O", 0.7995, 0.8252, 0.4566], ["Si", 0.2987, 0.102, 0.423], ["O", 0.7666, 0.3288, 0.2555], ["O", 0.4191, 0.9967, 0.5813], ["La", 0.0891, 0.0068, 0.8789], ["O", 0.0878, 0.1464, 0.7406], ["O", 0.1779, 0.5187, 0.3633], ["O", 0.0047, 0.8906, 0.2581], ["Si", 0.5319, 0.0438, 0.8198], ["O", 0.2648, 0.4896, 0.7616], ["Si", 0.2076, 0.6982, 0.5259], ["O", 0.1251, 0.5152, 0.2426], ["La", 0.4935, 0.3441, 0.8014], ["O", 0.246, 0.398, 0.4348], ["N", 0.7831, 0.2818, 0.8876], ["O", 0.0489, 0.8026, 0.6066], ["Si", 0.2008, 0.1414, 0.7734], ["O", 0.4239, 0.4955, 0.8336], ["Si", 0.2425, 0.6713, 0.3579], ["La", 0.5244, 0.1969, 0.5373], ["O", 0.5457, 0.8287, 0.538], ["Si", 0.4064, 0.5681, 0.6381], ["O", 0.8786, 0.9841, 0.8731], ["Si", 0.1616, 0.1948, 0.3393], ["La", 0.4619, 0.2739, 0.662], ["O", 0.091, 0.1005, 0.5356], ["Si", 0.2561, 0.6933, 0.6404], ["O", 0.0387, 0.3128, 0.847], ["O", 0.2573, 0.2695, 0.2915], ["Si", 0.7447, 0.6821, 0.4706], ["O", 0.3298, 0.1752, 0.5865], ["La", 0.6778, 0.8101, 0.8571], ["O", 0.8411, 0.2949, 0.3411], ["O", 0.9948, 0.3644, 0.7164], ["O", 0.2647, 0.008, 0.2991], ["O", 0.6028, 0.3688, 0.7228], ["O", 0.0664, 0.5877, 0.5202], ["O", 0.4834, 0.7137, 0.7926], ["La", 0.2272, 0.3498, 0.8806], ["O", 0.6969, 0.5787, 0.4225], ["O", 0.7884, 0.9029, 0.6811], ["La", 0.4524, 0.2061, 0.3134], ["N", 0.0438, 0.7948, 0.7102], ["Si", 0.8211, 0.607, 0.8436], ["O", 0.2053, 0.7298, 0.4041], ["O", 0.9514, 0.5569, 0.7517], ["O", 0.3636, 0.4204, 0.6466], ["O", 0.4365, 0.0672, 0.674], ["O", 0.506, 0.416, 0.2832], ["O", 0.0996, 0.2783, 0.3588], ["O", 0.6472, 0.3232, 0.6054], ["La", 0.9281, 0.9142, 0.7385], ["O", 0.6742, 0.6352, 0.5907], ["O", 0.9101, 0.7166, 0.7981], ["N", 0.2527, 0.2181, 0.8276], ["O", 0.9397, 0.6035, 0.3652], ["N", 0.946, 0.611, 0.8792], ["Si", 0.3792, 0.4207, 0.2935], ["O", 0.1137, 0.6502, 0.6538], ["O", 0.3789, 0.9579, 0.8324], ["N", 0.7215, 0.4553, 0.8291], ["Si", 0.5449, 0.7907, 0.3672], ["O", 0.3948, 0.7336, 0.3458], ["La", 0.9532, 0.4918, 0.2926], ["O", 0.5339, 0.8275, 0.4246], ["O", 0.7521, 0.6775, 0.8679], ["La", 0.0668, 0.4749, 0.794], ["Si", 0.021, 0.7136, 0.6557], ["O", 0.8896, 0.8162, 0.3422], ["O", 0.1436, 0.8636, 0.9051], ["O", 0.2228, 0.831, 0.5068], ["Si", 0.3651, 0.5751, 0.8064], ["O", 0.5237, 0.6858, 0.6642], ["Si", 0.994, 0.1449, 0.5575], ["O", 0.6095, 0.379, 0.3719], ["La", 0.3543, 0.6941, 0.2498], ["Si", 0.7409, 0.2199, 0.2952], ["Si", 0.929, 0.9265, 0.3014], ["Si", 0.6868, 0.9523, 0.2832], ["Si", 0.4549, 0.9708, 0.6373], ["O", 0.7585, 0.9111, 0.7824], ["O", 0.5729, 0.0692, 0.4751], ["O", 0.6087, 0.6339, 0.4989], ["O", 0.6419, 0.3576, 0.4686], ["La", 0.3869, 0.9036, 0.4471], ["La", 0.7123, 0.9484, 0.4772], ["N", 0.4278, 0.586, 0.5707], ["Si", 0.0162, 0.7056, 0.7626], ["Si", 0.9248, 0.2781, 0.4736], ["O", 0.6388, 0.9301, 0.3421], ["La", 0.7839, 0.5223, 0.577], ["O", 0.8202, 0.31, 0.7917], ["O", 0.8613, 0.6236, 0.2645], ["O", 0.3255, 0.133, 0.4829], ["La", 0.8491, 0.1341, 0.8345], ["O", 0.1912, 0.7032, 0.307], ["O", 0.3798, 0.4492, 0.3545], ["O", 0.6036, 0.156, 0.3231], ["O", 0.8821, 0.5833, 0.6514], ["O", 0.3223, 0.1745, 0.7358], ["La", 0.6961, 0.8523, 0.6093], ["O", 0.4588, 0.3994, 0.4414], ["Si", 0.1376, 0.3946, 0.3972], ["La", 0.5883, 0.8622, 0.7281], ["O", 0.8493, 0.0306, 0.5583], ["N", 0.2926, 0.7136, 0.579], ["La", 0.0963, 0.8259, 0.3479], ["La", 0.1833, 0.9713, 0.5561], ["O", 0.1341, 0.9883, 0.7854], ["La", 0.8005, 0.3884, 0.7103], ["O", 0.8322, 0.1504, 0.4435], ["Si", 0.3426, 0.3648, 0.4048], ["O", 0.748, 0.1015, 0.2704], ["O", 0.6209, 0.9994, 0.8496], ["O", 0.3205, 0.6842, 0.4928], ["O", 0.5924, 0.6966, 0.351], ["O", 0.2802, 0.5768, 0.6559], ["O", 0.3604, 0.5181, 0.2609], ["La", 0.9497, 0.5569, 0.4491], ["O", 0.1903, 0.9574, 0.4147], ["La", 0.2788, 0.3067, 0.5514], ["O", 0.1567, 0.1716, 0.9291], ["O", 0.5809, 0.96, 0.6429], ["Si", 0.7224, 0.3175, 0.8331], ["O", 0.8108, 0.9322, 0.2786], ["O", 0.8399, 0.6442, 0.4982], ["O", 0.0727, 0.2304, 0.6061], ["Si", 0.5996, 0.4246, 0.4279], ["La", 0.6779, 0.2138, 0.4113], ["La", 0.708, 0.6035, 0.3296], ["O", 0.0275, 0.3835, 0.4331], ["O", 0.2692, 0.589, 0.8475], ["La", 0.1413, 0.3318, 0.6901], ["O", 0.5064, 0.4166, 0.5504], ["Si", 0.5544, 0.5652, 0.553], ["N", 0.267, 0.2066, 0.3873], ["O", 0.524, 0.9993, 0.7601], ["O", 0.8458, 0.348, 0.4854], ["O", 0.0474, 0.0582, 0.3239], ["O", 0.4274, 0.1127, 0.3982], ["Si", 0.409, 0.7064, 0.5445], ["N", 0.5725, 0.1981, 0.8256], ["O", 0.5679, 0.8552, 0.2503], ["O", 0.0029, 0.255, 0.5172], ["La", 0.2438, 0.7797, 0.8733], ["O", 0.3465, 0.8308, 0.6677], ["O", 0.1494, 0.7433, 0.7913], ["H", 0.9565, 0.8009, 0.2492], ["H", 0.8233, 0.5941, 0.2318], ["H", 0.2174, 0.0042, 0.2694], ["H", 0.1263, 0.4413, 0.231], ["H", 0.7213, 0.2465, 0.9166], ["H", 0.8677, 0.3488, 0.901], ["H", 0.9977, 0.6979, 0.8959], ["H", 0.9103, 0.5467, 0.9075]]}, "definitions": "The barrier for holes is the channel's valence edge less the insulator's, and that for electrons is the insulator's conduction edge less the channel's. By our own rule, the glass's valence edge passes over one filled level for every 20 anions, which in oxides usually puts it 0.2 to 0.7 eV under the highest, and with nitrogen can put it further. Its conduction edge passes over up to as many empty levels that are spread over fewer than ten atoms.", "run_times": ["r²SCAN and HSE06 on the channel in our DFT code, 2 runs (3 to 12 atoms): 17 to 235 s each on 16 vCPUs (AMD EPYC, Intel Xeon).", "melt, quench and vibrations of the glass with PET-MAD, 6 runs (101 atoms): 1,865 to 2,825 s each on 4 vCPUs (AMD EPYC).", "r²SCAN relaxation of the glass in our DFT code, 6 runs (101 atoms): 283 to 578 s each on 16 vCPUs (AMD EPYC, Intel Xeon).", "levels of the glass in our DFT code, once with HSE06 and twice with dielectric-dependent PBE0, 6 runs (101 atoms): 199 to 437 s each on 16 vCPUs (AMD EPYC, Intel Xeon).", "melt and quench of the film with PET-MAD, 16 runs (156 atoms): 2,426 to 2,718 s each on 4 vCPUs (AMD EPYC).", "relaxation of the sheet on the film with PET-MAD and D3, 16 runs (192 atoms): 566 to 838 s each on 4 vCPUs (AMD EPYC).", "r²SCAN+rVV10 relaxation of the stack in our DFT code, 16 runs (192 atoms): 123 to 572 s each on 16 vCPUs (AMD EPYC, Intel Xeon)."]}